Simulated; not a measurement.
{"title": "Sb dissolved in Ni₂Si", "series": ["Guests in Ni₂Si, between the sites", "Guests in Ni₂Si, on the Ni site", "Guests in Ni₂Si, on the Si site", "Sb in silicides, between the sites", "Sb in silicides, on a metal's site", "Sb in silicides, on a non-metal's site"], "method": "Plane-wave PAW DFT in our DFT code, in a neutral periodic cell of the ideal crystal, of fixed size, at 0 K, with no zero-point energy or spin–orbit coupling. The learned potential PET-OMat-S 1.0 proposed starting structures, and gives none of the values. r²SCAN relaxed them with quicker settings: a 2×2×2 k-mesh, a smearing of 0.2 eV, coarser grids, larger cores for a host's late metals, and plane waves that fade out around 390 eV. r²SCAN's energies are single points at those structures, on a 7×7×6 mesh (interpolated from a coarser one) with that cutoff at 510 eV and a search for lower electronic and magnetic states, and are extrapolated from a smearing of 0.1 eV to none. PBEsol, RPBE and optB86b-vdW gave single points on the coarse mesh, with spin only where r²SCAN has moments and with those structures stretched to each one's own lattice, and take r²SCAN's correction for the mesh.", "definitions": "A solution energy is that of putting one guest atom in the crystal, and is positive where that costs energy. The guest comes from rhombohedral Sb. A removed host atom goes to a reservoir at either of two limits. Each is where the host meets that pure element (face-centred cubic Ni; diamond-cubic Si) or, if that comes first, where the other element's vacancies cost nothing. Each method has its own limits, which are named as in r²SCAN. These are outer bounds, which ignore antisites, the host's other compounds and any that the guest would form. A relaxation volume is by how much the defect would swell the crystal at a fixed shape (which the bulk modulus also assumes), from the cell's pressure. The strain energy is roughly what that swelling would take off the solution energy, and hasn't been taken off. A route's highest saddle includes the making of any vacancy, and so is its activation energy in equilibrium, along its easiest direction. Routes and sites that aren't listed aren't compared, and may be lower.", "known_errors": "These solution energies haven't been checked against measurements. Interstitials' barriers in compounds haven't been checked against measurements. In compounds, activation energies were on average 51% off the measured ones, and 9 of 10 were too high. That misses our mark for the values. In tests, a final mesh 1.6 times as dense moved 9 solution energies by 0.03 eV on average (0.9% of their size, and 0.06 eV at most). Cells of twice the size moved 15 solution energies by 0.05 eV on average (1.4% of their size, and 0.19 eV at most). VASP in our DFT code's place moved 9 solution energies by 0.01 eV on average (0.3% of their size, and 0.03 eV at most).", "doubts": ["Some of these results are doubtful; see the notes after them."], "host": {"name": "Ni₂Si", "structure": "Co₂Si type", "space_group": "Pnma (62)", "r²SCAN lattice constants, Å": [4.93, 3.698, 7.01], "r²SCAN bulk modulus, GPa": 219, "supercell": "96 sites, at least 10.19 Å from their images", "formation energy, eV per atom": {"r²SCAN": -0.53, "PBEsol": -0.62, "RPBE": -0.51, "optB86b-vdW": -0.54}, "r²SCAN mean Bader charges, e": {"Ni": -0.28, "Si": 0.56}, "r²SCAN chemical potentials, in eV from the pure elements'": {"Ni-rich": {"Ni": 0.0, "Si": -1.58}, "Si-rich": {"Ni": -0.79, "Si": 0.0}}}, "sites": {"on the Ni site": {"solution energy, eV": {"against pure Ni": {"r²SCAN": 4.44, "PBEsol": 4.15, "RPBE": 4.04, "optB86b-vdW": 4.18}, "Ni-rich": {"r²SCAN": 4.44, "PBEsol": 4.15, "RPBE": 4.04, "optB86b-vdW": 4.18}, "Si-rich": {"r²SCAN": 3.65, "PBEsol": 3.22, "RPBE": 3.27, "optB86b-vdW": 3.38}}, "agreement": "r²SCAN, PBEsol, RPBE and optB86b-vdW put its value against pure Ni from 4.04 to 4.44 eV, a spread of 9% of r²SCAN's value.", "in r²SCAN": {"guest's nearest atoms' distances, Å": {"Ni": [2.5, 2.55, 2.58, 2.58, 2.59, 2.6, 2.6, 2.74], "Si": [2.62, 2.62, 2.72, 2.72, 2.76, 3.19]}, "guest's Bader charge, e": 0.28, "guest's Bader volume, Å³": 15.5, "guest's moment, μB": 0.0, "relaxation volume, Å³": 14.3, "those distances in the perfect crystal, Å": {"Si": [2.32, 2.32, 2.39, 2.55, 2.55], "Ni": [2.54, 2.54, 2.54, 2.54, 2.56, 2.61, 2.69, 2.69]}, "guest's distance from the site, Å": 0.13, "largest move of a host atom, Å": 0.27, "strain energy of the fixed cell, eV": 0.14, "atoms around the guest (x y z from it, Å)": "Ni 0.73 0.00 2.39; Ni 2.49 0.00 0.51; Ni 1.43 -1.82 -1.14; Ni 1.43 1.82 -1.14; Ni -2.54 0.00 0.53; Ni -1.03 1.87 1.47; Ni -1.03 -1.87 1.47; Si -1.45 -2.02 -0.85; Si -1.45 2.02 -0.85; Si 1.39 -1.97 1.26; Si 1.39 1.97 1.26; Ni -1.94 0.00 -1.94; Si 0.98 0.00 -2.58; Si -1.59 0.00 2.76", "each Wyckoff site's energy over the lowest, with the quicker settings, eV": [["4c", 0.0], ["4c", 0.19]]}}, "on the Si site": {"solution energy, eV": {"against pure Si": {"r²SCAN": 2.22, "PBEsol": 2.2, "RPBE": 2.02, "optB86b-vdW": 2.05}, "Ni-rich": {"r²SCAN": 0.64, "PBEsol": 0.33, "RPBE": 0.48, "optB86b-vdW": 0.44}, "Si-rich": {"r²SCAN": 2.22, "PBEsol": 2.2, "RPBE": 2.02, "optB86b-vdW": 2.05}}, "agreement": "r²SCAN, PBEsol, RPBE and optB86b-vdW put its value against pure Si from 2.02 to 2.22 eV, a spread of 9% of r²SCAN's value.", "in r²SCAN": {"guest's nearest atoms' distances, Å": {"Ni": [2.43, 2.43, 2.43, 2.46, 2.46, 2.48, 2.48, 2.63, 2.63, 2.69], "Si": [3.15, 3.15]}, "guest's Bader charge, e": 0.34, "guest's Bader volume, Å³": 15.3, "guest's moment, μB": 0.0, "relaxation volume, Å³": 10.3, "those distances in the perfect crystal, Å": {"Ni": [2.29, 2.29, 2.29, 2.3, 2.32, 2.32, 2.39, 2.55, 2.55, 2.68]}, "guest's distance from the site, Å": 0.02, "largest move of a host atom, Å": 0.17, "strain energy of the fixed cell, eV": 0.07, "atoms around the guest (x y z from it, Å)": "Ni 0.67 1.96 1.26; Ni 0.68 -1.96 1.26; Ni -0.21 0.00 -2.42; Ni -1.29 -1.99 -0.66; Ni -1.29 1.99 -0.65; Ni 2.45 0.00 0.37; Ni -0.85 0.00 2.33; Ni 1.24 -1.89 -1.34; Ni 1.24 1.89 -1.34; Ni -2.67 0.00 0.37; Si -2.49 0.00 -1.93; Si 2.48 0.00 -1.94; Si -2.10 1.87 1.60; Si -2.10 -1.87 1.60; Ni 1.65 0.00 2.83"}}, "added, as an interstitial": {"solution energy, eV": {"r²SCAN": 5.65, "PBEsol": 5.43, "RPBE": 5.15, "optB86b-vdW": 5.35}, "agreement": "r²SCAN, PBEsol, RPBE and optB86b-vdW put it from 5.15 to 5.65 eV, a spread of 9% of r²SCAN's value.", "in r²SCAN": {"form": "The guest is on a site of Si, 0.06 Å from its centre. An atom of Si (4.2 Å from the guest) stands on a site of Ni. An atom of Ni (4.5 Å from the guest) lies off the sites, 2.04 Å from an atom of Si.", "guest's nearest atoms' distances, Å": {"Ni": [2.41, 2.42, 2.43, 2.46, 2.47, 2.49, 2.49, 2.58, 2.68, 2.68], "Si": [3.07]}, "guest's Bader charge, e": 0.36, "guest's Bader volume, Å³": 15.3, "guest's moment, μB": 0.0, "relaxation volume, Å³": 28.2, "atoms around the guest (x y z from it, Å)": "Ni -0.73 1.95 1.22; Ni -0.68 -1.93 1.30; Ni 0.05 0.06 -2.43; Ni 1.23 2.03 -0.65; Ni 0.84 0.00 2.33; Ni 1.37 -1.91 -0.84; Ni -2.47 0.04 0.35; Ni -1.32 -1.86 -1.19; Ni -1.29 1.94 -1.33; Ni 2.65 0.03 0.38; Si 2.35 0.08 -1.98; Si -2.52 0.04 -1.96; Si 2.11 -1.84 1.63; Si 2.08 1.90 1.61; Ni -1.67 0.04 2.81", "strain energy of the fixed cell, eV": 0.53}}}, "compared": {"Ni-rich": {"lowest of these sites": {"r²SCAN": "Si site", "PBEsol": "Si site", "RPBE": "Si site", "optB86b-vdW": "Si site"}, "each route's highest saddle over the guest on its lowest site, eV": {"as an interstitial": {"r²SCAN": 7.1, "PBEsol": 7.17, "RPBE": 6.38, "optB86b-vdW": 6.72}, "by Ni vacancies": {"r²SCAN": 5.73, "PBEsol": 6.01, "RPBE": 5.34, "optB86b-vdW": 5.68}}, "lowest of these routes": {"r²SCAN": "by Ni vacancies", "PBEsol": "by Ni vacancies", "RPBE": "by Ni vacancies", "optB86b-vdW": "by Ni vacancies"}}, "Si-rich": {"lowest of these sites": {"r²SCAN": "Si site", "PBEsol": "Si site", "RPBE": "Si site", "optB86b-vdW": "Si site"}, "each route's highest saddle over the guest on its lowest site, eV": {"as an interstitial": {"r²SCAN": 5.52, "PBEsol": 5.29, "RPBE": 4.84, "optB86b-vdW": 5.11}, "by Ni vacancies": {"r²SCAN": 2.57, "PBEsol": 2.27, "RPBE": 2.26, "optB86b-vdW": 2.46}}, "lowest of these routes": {"r²SCAN": "by Ni vacancies", "PBEsol": "by Ni vacancies", "RPBE": "by Ni vacancies", "optB86b-vdW": "by Ni vacancies"}}}, "notes_on_the_results": {"doubts": ["The route as an interstitial has doubts, which its own record lists.", "The route by Ni vacancies has doubts, which its own record lists."]}, "run_times": ["r²SCAN relaxation of the perfect supercell, in our DFT code (96 atoms): 31 s on 16 vCPUs (AMD EPYC).", "r²SCAN single points at the full cutoff, on the fine mesh with a search for lower electronic states, and on the coarse mesh, in our DFT code, 12 runs (96 to 97 atoms): 29 to 52 s each on one H100.", "single points in PBEsol, RPBE, optB86b-vdW, in our DFT code, 4 runs (96 to 97 atoms): 9 to 55 s each on one H100.", "relaxations of a reference crystal or molecule in each functional, in our DFT code, 8 runs (1 to 12 atoms): 6 to 54 s each on 8 vCPUs (AMD EPYC).", "a search for single sites' forms with the learned potential PET-OMat-S 1.0, which only proposes structures, 2 runs (96 atoms): 51 to 81 s each on 4 vCPUs (AMD EPYC).", "r²SCAN relaxations of one site, in our DFT code, 2 runs (96 atoms): 45 to 95 s each on 8 vCPUs (AMD EPYC 9755).", "a search for forms and paths with the learned potential PET-OMat-S 1.0, which only proposes structures (97 atoms): 3,010 s on 8 vCPUs (AMD EPYC).", "a stretch of the search for the lowest path, which is many r²SCAN relaxations and elastic bands, in our DFT code (97 atoms): 948 s on one H100."]}